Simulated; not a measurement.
{"title": "Diffusion of N through RuAl, as an interstitial", "series": ["Light impurities in RuAl, between the sites", "N in intermetallic compounds, between the sites"], "method": "Plane-wave PAW DFT in VASP 6.6.1, in a neutral periodic cell of the ideal crystal, of fixed size, with no spin–orbit coupling. The supercells have no spin, though PBEsol tested the guest's main structures for a moment. The learned potentials PET-MAD-S 1.6 and PET-OMat-S 1.0 proposed structures and shaped the optimiser's steps, and give none of the values. r²SCAN relaxed them with quicker settings: a coarse 2×2×2 k-mesh, a smearing of 0.2 eV, a cutoff of 400 eV, and softer PAW datasets, some with fewer semicore shells. Those also gave the guest's force constants, by central differences with the host held still. Its final energies are single points at 500 eV, with the recommended or harder datasets, on a 5×5×5 mesh in the coarse mesh's density (Harris's energy), extrapolated from a smearing of 0.1 eV to none. For those each structure was given any symmetry that it had within 0.1 Å, and stretched to those datasets' lattice, which was relaxed at 800 eV. r²SCAN+rVV10, PBEsol and RPBE gave single points at those structures on the coarse mesh, stretched to each one's own lattice (for r²SCAN+rVV10 only to first order, by the pressure), and take r²SCAN's correction for the mesh and its force constants. Each relaxed its own gases and elements.", "search": "Between them the potentials found 10 forms and tried 71 paths. r²SCAN's runs on those that could matter numbered 6 for single points, 1 for relaxations and 1 for searches for saddles. Each new saddle that converged was followed down to its ends. Twenty random cases were searched again, harder and from another seed but with the same potentials. They gave no path that was over 0.02 eV (1%) lower. The guest may push out a host atom that stays near, but the crystal has no other defect. In a real film, grain boundaries are often much faster than the lattice.", "definitions": "A migration barrier is the highest saddle of the lowest path found on which the guest can travel without end in those directions, over its lowest form. Directions are on the conventional cell's three axes. The diffusivity is a lone interstitial's, from harmonic transition-state theory for each hop found, summed over the crystal's network of them. It counts only the guest's own vibrations, and leaves out the host's, tunnelling, recrossing, expansion, melting and changes of phase. The theory fails where a barrier is under a few kT, and an error of 0.1 eV is 0.75 decades at 400 °C. The activation energy and D₀ are those of the tangent to ln D against 1/kT. The permeability is the interstitials' steady flux times a film's thickness, with 1 bar of each named gas on one side and no guest on the other. It assumes a dilute solution, surfaces in equilibrium with the gases, and that no compound of the guest forms, so under a reactive gas it's only a coefficient, to be scaled down to the guest's real activity. A relaxation volume is the defect's swelling of the crystal at a fixed shape: the rise in the cell's pressure times its volume, over the bulk modulus for an even scaling of the perfect crystal. A free crystal's can differ much where the crystal is anisotropic or its atoms shift under pressure, and a small one even in sign. The strain energy is roughly what the even swelling would release, and hasn't been taken off.", "known_errors": "The main method was set against measurements of B, C, N or O in compounds: 1 of its activation energies was off by 8% (0.17 eV too high). That had too few cases for a verdict. Any other quantity here is unchecked. In tests, a still finer mesh moved barriers by up to 0.04 eV (3%) in eight cases, harder datasets at 600 eV by up to 0.01 eV (1%) in six, and a self-consistent density by as much in five. The fine mesh's own correction can be 0.2 eV (about 10%), so the path that the coarse one chose may not be quite the lowest. The cell's size wasn't tested. Relaxation volumes come from the coarse mesh, and were up to 12% off for five interstitials, and probably about 20% for copper's vacancy, though one doubtful test gave 50%. A hop that seemed to lie well under the highest had only one single point, which can miss its top.", "host": {"name": "RuAl", "structure": "CsCl type", "space_group": "Pm-3m (221)", "r²SCAN lattice constants, Å": [2.983, 2.983, 2.983], "r²SCAN bulk modulus, under a uniform stretch with no relaxation, GPa": 222, "supercell": "108 sites, about 13 Å or more from their images", "formation energy, eV per atom": {"r²SCAN": -0.72, "r²SCAN+rVV10": -0.71, "PBEsol": -0.63, "RPBE": -0.64}, "r²SCAN mean Bader charges, e": {"Ru": -2.05, "Al": 2.05}}, "traps": "In r²SCAN, the Al vacancy binds this guest by 0.54 eV. That vacancy isn't a plain one: when alone a host atom takes another element's site, and with the guest a host atom takes another element's site. In r²SCAN, the Ru vacancy binds this guest by 0.34 eV. Such traps lower the effective diffusivity, but not the steady permeation by interstitials.", "values": {"migration barrier in all three dimensions, eV": {"static": {"r²SCAN": 2.04, "r²SCAN+rVV10": 2.07, "PBEsol": 1.83, "RPBE": 1.7}, "with zero-point energies": {"r²SCAN": 2.0, "r²SCAN+rVV10": 2.04, "PBEsol": 1.8, "RPBE": 1.67}}, "agreement": "r²SCAN, r²SCAN+rVV10, PBEsol and RPBE put the lowest static barrier from 1.70 to 2.07 eV, a spread of 18% of r²SCAN's value.", "diffusivity": {"log₁₀ D, with D in m²/s": {"100 °C": {"r²SCAN": -33.7, "r²SCAN+rVV10": -34.2, "PBEsol": -30.9, "RPBE": -29.2}, "400 °C": {"r²SCAN": -21.5, "r²SCAN+rVV10": -21.8, "PBEsol": -20.0, "RPBE": -19.0}, "800 °C": {"r²SCAN": -15.8, "r²SCAN+rVV10": -16.0, "PBEsol": -14.9, "RPBE": -14.3}}, "activation energy at 400 °C, eV": {"r²SCAN": 2.03, "r²SCAN+rVV10": 2.06, "PBEsol": 1.82, "RPBE": 1.7}, "log₁₀ D₀ at 400 °C, with D₀ in m²/s": {"r²SCAN": -6.3, "r²SCAN+rVV10": -6.3, "PBEsol": -6.3, "RPBE": -6.3}}, "log₁₀ of the permeability, in atoms m⁻¹ s⁻¹": {"under N₂": {"100 °C": {"r²SCAN": -15.4, "r²SCAN+rVV10": -14.2, "PBEsol": -11.8, "RPBE": -18.5}, "400 °C": {"r²SCAN": -0.4, "r²SCAN+rVV10": 0.2, "PBEsol": 1.5, "RPBE": -2.2}, "800 °C": {"r²SCAN": 6.6, "r²SCAN+rVV10": 7.0, "PBEsol": 7.8, "RPBE": 5.5}}, "under NH₃ and H₂": {"100 °C": {"r²SCAN": -18.6, "r²SCAN+rVV10": -17.5, "PBEsol": -18.4, "RPBE": -19.6}, "400 °C": {"r²SCAN": 0.3, "r²SCAN+rVV10": 0.9, "PBEsol": 0.5, "RPBE": -0.2}, "800 °C": {"r²SCAN": 9.3, "r²SCAN+rVV10": 9.7, "PBEsol": 9.4, "RPBE": 9.0}}}}, "the lowest form, in r²SCAN": {"form": "The guest lies 1.49 Å from the nearest site, which is one of Al.", "guest's nearest atoms' distances, Å": {"Al": [1.83, 1.83], "Ru": [2.1, 2.1, 2.1, 2.1]}, "guest's Bader charge, e": -1.69, "guest's Bader volume, Å³": 9.3, "quanta of the guest's vibrations, meV": [62, 62, 94], "relaxation volume, Å³": 7.2, "strain energy of the fixed cell, eV": 0.02, "atoms around the guest (x y z from it, Å)": "Al 0.00 0.00 -1.83; Al 0.00 0.00 1.83; Ru -1.49 -1.49 0.00; Ru 1.49 1.49 0.00; Ru 1.49 -1.49 0.00; Ru -1.49 1.49 0.00; Al -2.99 0.00 1.53; Al 0.00 -2.99 1.53; Al 2.99 0.00 -1.53; Al 0.00 2.99 -1.53; Al 2.99 0.00 1.53; Al 0.00 2.99 1.53; Al -2.99 0.00 -1.53; Al 0.00 -2.99 -1.53"}, "the highest saddle for travel in all three dimensions, in r²SCAN": {"on a hop in which": "the guest moves 1.49 Å", "form": "The guest lies 1.57 Å from the nearest site, which is one of Ru.", "guest's nearest atoms' distances, Å": {"Ru": [1.83, 1.83], "Al": [1.98, 1.98]}, "guest's Bader charge, e": -1.53, "guest's Bader volume, Å³": 10.0, "quanta of the guest's vibrations across the path, meV": [50, 102], "relaxation volume, Å³": 10.6, "strain energy of the fixed cell, eV": 0.05, "atoms around the guest (x y z from it, Å)": "Ru -0.51 0.00 1.76; Ru -0.51 0.00 -1.76; Al 1.06 1.68 0.00; Al 1.06 -1.68 0.00; Al -2.03 -1.55 0.00; Al -2.03 1.55 0.00; Ru 2.46 0.00 -1.50; Ru 2.46 0.00 1.50; Ru -0.52 -2.97 -1.53; Ru -0.52 -2.97 1.53; Ru -0.52 2.97 -1.53; Ru -0.52 2.97 1.53"}, "path": {"about": "These hops can be repeated without end, with any steps between forms that differ by under 0.35 Å, which are taken to have no barrier and aren't listed. Energies here are r²SCAN's with the quicker settings, which can be 0.1 eV or more off, over form A, which is the lowest. A form with no energy wasn't fully relaxed in DFT, and its shape may be a learned potential's.", "forms": {"A": {"energy, eV": 0.0, "form": "The guest lies 1.49 Å from the nearest site, which is one of Al.", "guest's nearest atoms' distances, Å": {"Al": [1.83, 1.83], "Ru": [2.1, 2.1, 2.1, 2.1]}}, "B": {"energy, eV": null, "form": "The guest lies 1.49 Å from the nearest site, which is one of Ru.", "guest's nearest atoms' distances, Å": {"Ru": [1.79, 1.79], "Al": [2.19, 2.19, 2.19, 2.19]}}}, "hops": [{"from": "A", "to": "B", "in which": "the guest moves 1.49 Å", "top, eV": 2.01}, {"from": "B", "to": "A", "in which": "the guest moves 1.49 Å", "top, eV": 2.01}]}, "run_times": ["a perfect crystal, relaxed in r²SCAN in VASP, 4 runs (1 to 2 atoms): 42 to 171 s each on 32 vCPUs (AMD EPYC, Intel Xeon).", "a perfect crystal, relaxed in PBEsol in VASP, 3 runs (1 to 2 atoms): 27 to 61 s each on 32 vCPUs (AMD EPYC).", "a perfect crystal, relaxed in RPBE in VASP, 3 runs (1 to 2 atoms): 25 to 104 s each on 32 vCPUs (AMD EPYC).", "a perfect crystal, relaxed in r²SCAN+rVV10 in VASP, 3 runs (1 to 2 atoms): 52 to 169 s each on 32 vCPUs (AMD EPYC, Intel Xeon).", "a reference gas, relaxed in r²SCAN in VASP, with its vibrations, 3 runs (2 to 4 atoms): 197 to 542 s each on 16 vCPUs (AMD EPYC).", "a reference gas, relaxed in PBEsol in VASP, with its vibrations, 3 runs (2 to 4 atoms): 131 to 211 s each on 16 vCPUs (AMD EPYC).", "a reference gas, relaxed in RPBE in VASP, with its vibrations, 3 runs (2 to 4 atoms): 90 to 210 s each on 16 vCPUs (AMD EPYC).", "a reference gas, relaxed in r²SCAN+rVV10 in VASP, with its vibrations, 3 runs (2 to 4 atoms): 550 to 1,448 s each on 16 vCPUs (AMD EPYC).", "single points in r²SCAN and r²SCAN+rVV10 in VASP, with Bader charges by critic2, and r²SCAN's levels on the fine mesh, 3 runs (108 to 109 atoms): 2,238 to 3,826 s each on 32 vCPUs (AMD EPYC, Intel Xeon).", "a PBEsol single point in VASP, on the coarse mesh, 3 runs (108 to 109 atoms): 600 to 1,058 s each on 16 vCPUs (AMD EPYC, Intel Xeon).", "a RPBE single point in VASP, on the coarse mesh, 3 runs (108 to 109 atoms): 603 to 1,043 s each on 16 vCPUs (AMD EPYC, Intel Xeon).", "a search for forms and paths with the learned potential PET-MAD-S 1.6, which only proposes structures (109 atoms): 743 s on 8 vCPUs (AMD EPYC).", "a search for forms and paths with the learned potential PET-OMat-S 1.0, which only proposes structures (109 atoms): 723 s on 8 vCPUs (AMD EPYC).", "the choice of the next runs, with any further paths from the learned potential PET-MAD-S 1.6, 3 runs: 1 to 3 s each on 4 vCPUs (AMD EPYC).", "a r²SCAN single point in VASP, to screen a proposed structure, 6 runs (109 atoms): 524 to 1,483 s each on 16 vCPUs (AMD EPYC, Intel Xeon).", "a r²SCAN relaxation in VASP, with the guest's force constants (109 atoms): 1,243 s on 32 vCPUs (AMD EPYC).", "a r²SCAN search for a saddle in VASP, with the guest's force constants and a descent to its ends (109 atoms): 2,466 s on 32 vCPUs (AMD EPYC).", "PBEsol single points in VASP, with and without spin, 2 runs (109 atoms): 904 to 1,803 s each on 16 vCPUs (AMD EPYC, Intel Xeon)."]}